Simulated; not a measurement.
{"formula": "Ba2As2O7", "space_group": "P-1", "property": "infrared spectrum", "method": {"name": "r²SCAN, from the harmonic vibrations at Γ and the Born charges", "program": "dft", "known_error": "In our tests of r²SCAN on 200 measured infrared and Raman lines of 41 crystals, half of the frequencies were within 1.6% and nine in ten within 7%, soft ones worst, but no intensity was compared with a measurement."}, "notes": ["By symmetry, the optical modes are 66Ag, seen in Raman spectra alone; and 63Au, seen in infrared spectra alone.", "Only a few kinds of bond are examined in naming a mode's motion, so it may also stretch others.", "The lines are at their harmonic, transverse frequencies. Stability away from Γ wasn't calculated. Intensities are areas, averaged over directions and for a mole of the formula as it's written. A relative one has the largest as 100, and is null where symmetry forbids the line. Only the main shares of the kinetic energy are given.", "The remaining notes are on the crystal's structure and ground state.", "The gap in r²SCAN is typically 20 to 30% too narrow, by our tests."], "structure": {"cell": {"a": 7.419, "b": 7.428, "c": 13.404, "alpha": 86.84, "beta": 82.93, "gamma": 89.55}, "sites": [["Ba", "2i", 0.1249, 0.1494, 0.3615], ["Ba", "2i", 0.2667, 0.2637, 0.6524], ["Ba", "2i", 0.2848, 0.8294, 0.8606], ["Ba", "2i", 0.3334, 0.5864, 0.1565], ["As", "2i", 0.1936, 0.3408, 0.9135], ["As", "2i", 0.2014, 0.0743, 0.1075], ["As", "2i", 0.2012, 0.6826, 0.4105], ["As", "2i", 0.3995, 0.7323, 0.6044], ["O", "2i", 0.025, 0.0139, 0.1925], ["O", "2i", 0.0237, 0.8156, 0.4474], ["O", "2i", 0.0318, 0.4262, 0.8502], ["O", "2i", 0.0868, 0.2072, 0.019], ["O", "2i", 0.1324, 0.5069, 0.3535], ["O", "2i", 0.2553, 0.8939, 0.6461], ["O", "2i", 0.285, 0.5986, 0.5234], ["O", "2i", 0.3047, 0.9036, 0.0495], ["O", "2i", 0.319, 0.4993, 0.9573], ["O", "2i", 0.3343, 0.2017, 0.846], ["O", "2i", 0.3388, 0.21, 0.1601], ["O", "2i", 0.3619, 0.802, 0.3381], ["O", "2i", 0.4075, 0.1992, 0.4615], ["O", "2i", 0.422, 0.5827, 0.7006]], "relaxed_in": "r²SCAN", "starting_structure": "a calculated one from the Materials Project"}, "values": {"infrared_active_lines": 63, "strongest_line_cm-1": 709, "its_intensity_km_per_mol": 668, "total_intensity_km_per_mol": 5384, "highest_polar_longitudinal_frequency_cm-1": 925, "lines": [{"frequency_cm-1": 31, "symmetry": "Ag", "relative_intensity": null, "raman_active": true, "kinetic_energy": "Ba 69%, As 17%"}, {"frequency_cm-1": 35, "symmetry": "Au", "relative_intensity": 0, "raman_active": false, "kinetic_energy": "Ba 56%, As 25%, O 19%"}, {"frequency_cm-1": 43, "symmetry": "Au", "relative_intensity": 0, "raman_active": false, "kinetic_energy": "Ba 57%, As 25%, O 18%"}, {"frequency_cm-1": 47, "symmetry": "Ag", "relative_intensity": null, "raman_active": true, "kinetic_energy": "Ba 67%, As 17%, O 16%"}, {"frequency_cm-1": 52, "symmetry": "Au", "relative_intensity": 0, "raman_active": false, "kinetic_energy": "Ba 58%, As 22%, O 20%"}, {"frequency_cm-1": 54, "symmetry": "Ag", "relative_intensity": null, "raman_active": true, "kinetic_energy": "Ba 69%, As 16%, O 15%"}, {"frequency_cm-1": 55, "symmetry": "Au", "relative_intensity": 1, "raman_active": false, "kinetic_energy": "Ba 62%, O 24%"}, {"frequency_cm-1": 57, "symmetry": "Ag", "relative_intensity": null, "raman_active": true, "kinetic_energy": "Ba 74%"}, {"frequency_cm-1": 62, "symmetry": "Ag", "relative_intensity": null, "raman_active": true, "kinetic_energy": "Ba 65%, As 20%, O 15%"}, {"frequency_cm-1": 64, "symmetry": "Ag", "relative_intensity": null, "raman_active": true, "kinetic_energy": "Ba 62%, As 22%, O 16%"}, {"frequency_cm-1": 73, "symmetry": "Ag", "relative_intensity": null, "raman_active": true, "kinetic_energy": "Ba 67%, As 19%"}, {"frequency_cm-1": 73, "symmetry": "Au", "relative_intensity": 0, "raman_active": false, "kinetic_energy": "Ba 77%"}, {"frequency_cm-1": 76, "symmetry": "Ag", "relative_intensity": null, "raman_active": true, "kinetic_energy": "Ba 59%, As 24%, O 17%"}, {"frequency_cm-1": 83, "symmetry": "Ag", "relative_intensity": null, "raman_active": true, "kinetic_energy": "Ba 76%"}, {"frequency_cm-1": 86, "symmetry": "Au", "relative_intensity": 0, "raman_active": false, "kinetic_energy": "Ba 81%"}, {"frequency_cm-1": 87, "symmetry": "Ag", "relative_intensity": null, "raman_active": true, "kinetic_energy": "Ba 52%, As 30%, O 19%"}, {"frequency_cm-1": 88, "symmetry": "Au", "relative_intensity": 2, "raman_active": false, "kinetic_energy": "Ba 69%, O 20%"}, {"frequency_cm-1": 93, "symmetry": "Au", "relative_intensity": 5, "raman_active": false, "kinetic_energy": "Ba 48%, O 38%"}, {"frequency_cm-1": 94, "symmetry": "Ag", "relative_intensity": null, "raman_active": true, "kinetic_energy": "O 39%, Ba 35%, As 26%"}, {"frequency_cm-1": 98, "symmetry": "Au", "relative_intensity": 0, "raman_active": false, "kinetic_energy": "Ba 50%, O 28%, As 22%"}, {"frequency_cm-1": 100, "symmetry": "Ag", "relative_intensity": null, "raman_active": true, "kinetic_energy": "Ba 45%, O 36%, As 19%"}, {"frequency_cm-1": 101, "symmetry": "Ag", "relative_intensity": null, "raman_active": true, "kinetic_energy": "O 44%, Ba 33%, As 23%"}, {"frequency_cm-1": 102, "symmetry": "Au", "relative_intensity": 0, "raman_active": false, "kinetic_energy": "Ba 47%, As 28%, O 26%"}, {"frequency_cm-1": 108, "symmetry": "Au", "relative_intensity": 11, "raman_active": false, "kinetic_energy": "Ba 45%, O 31%, As 24%"}, {"frequency_cm-1": 110, "symmetry": "Au", "relative_intensity": 10, "raman_active": false, "kinetic_energy": "Ba 43%, O 36%, As 21%"}, {"frequency_cm-1": 110, "symmetry": "Ag", "relative_intensity": null, "raman_active": true, "kinetic_energy": "O 40%, As 37%, Ba 24%"}, {"frequency_cm-1": 114, "symmetry": "Ag", "relative_intensity": null, "raman_active": true, "kinetic_energy": "O 39%, As 34%, Ba 27%"}, {"frequency_cm-1": 115, "symmetry": "Au", "relative_intensity": 14, "raman_active": false, "kinetic_energy": "Ba 55%, As 23%, O 21%"}, {"frequency_cm-1": 119, "symmetry": "Ag", "relative_intensity": null, "raman_active": true, "kinetic_energy": "Ba 71%, O 19%"}, {"frequency_cm-1": 122, "symmetry": "Ag", "relative_intensity": null, "raman_active": true, "kinetic_energy": "O 53%, As 25%, Ba 22%"}, {"frequency_cm-1": 123, "symmetry": "Au", "relative_intensity": 15, "raman_active": false, "kinetic_energy": "Ba 48%, O 29%, As 23%"}, {"frequency_cm-1": 125, "symmetry": "Ag", "relative_intensity": null, "raman_active": true, "kinetic_energy": "O 47%, As 27%, Ba 26%"}, {"frequency_cm-1": 126, "symmetry": "Au", "relative_intensity": 10, "raman_active": false, "kinetic_energy": "Ba 46%, O 30%, As 24%"}, {"frequency_cm-1": 128, "symmetry": "Au", "relative_intensity": 0, "raman_active": false, "kinetic_energy": "O 59%, As 28%", "motion": "turns As₂O₇ groups"}, {"frequency_cm-1": 131, "symmetry": "Ag", "relative_intensity": null, "raman_active": true, "kinetic_energy": "Ba 37%, O 34%, As 29%"}, {"frequency_cm-1": 136, "symmetry": "Ag", "relative_intensity": null, "raman_active": true, "kinetic_energy": "O 45%, Ba 31%, As 24%"}, {"frequency_cm-1": 137, "symmetry": "Au", "relative_intensity": 3, "raman_active": false, "kinetic_energy": "O 41%, Ba 30%, As 29%", "motion": "turns As₂O₇ groups"}, {"frequency_cm-1": 139, "symmetry": "Ag", "relative_intensity": null, "raman_active": true, "kinetic_energy": "O 35%, Ba 35%, As 30%"}, {"frequency_cm-1": 144, "symmetry": "Ag", "relative_intensity": null, "raman_active": true, "kinetic_energy": "Ba 40%, O 35%, As 25%"}, {"frequency_cm-1": 145, "symmetry": "Au", "relative_intensity": 5, "raman_active": false, "kinetic_energy": "O 44%, As 29%, Ba 28%"}, {"frequency_cm-1": 146, "symmetry": "Au", "relative_intensity": 1, "raman_active": false, "kinetic_energy": "O 49%, Ba 25%, As 25%"}, {"frequency_cm-1": 155, "symmetry": "Au", "relative_intensity": 0, "raman_active": false, "kinetic_energy": "O 76%", "motion": "bends As₂O₇ groups"}, {"frequency_cm-1": 159, "symmetry": "Ag", "relative_intensity": null, "raman_active": true, "kinetic_energy": "O 65%, As 24%", "motion": "bends As₂O₇ groups"}, {"frequency_cm-1": 162, "symmetry": "Ag", "relative_intensity": null, "raman_active": true, "kinetic_energy": "O 65%, Ba 20%, As 16%", "motion": "bends As₂O₇ groups"}, {"frequency_cm-1": 164, "symmetry": "Au", "relative_intensity": 2, "raman_active": false, "kinetic_energy": "O 66%, As 19%"}, {"frequency_cm-1": 166, "symmetry": "Ag", "relative_intensity": null, "raman_active": true, "kinetic_energy": "O 72%"}, {"frequency_cm-1": 168, "symmetry": "Au", "relative_intensity": 4, "raman_active": false, "kinetic_energy": "O 76%", "motion": "bends As₂O₇ groups"}, {"frequency_cm-1": 169, "symmetry": "Au", "relative_intensity": 3, "raman_active": false, "kinetic_energy": "O 63%, As 20%, Ba 17%", "motion": "turns As₂O₇ groups"}, {"frequency_cm-1": 174, "symmetry": "Ag", "relative_intensity": null, "raman_active": true, "kinetic_energy": "O 84%", "motion": "turns As₂O₇ groups"}, {"frequency_cm-1": 180, "symmetry": "Au", "relative_intensity": 4, "raman_active": false, "kinetic_energy": "O 73%, As 16%", "motion": "bends As₂O₇ groups"}, {"frequency_cm-1": 181, "symmetry": "Ag", "relative_intensity": null, "raman_active": true, "kinetic_energy": "O 71%, As 18%", "motion": "bends As₂O₇ groups"}, {"frequency_cm-1": 182, "symmetry": "Au", "relative_intensity": 4, "raman_active": false, "kinetic_energy": "O 77%", "motion": "bends As₂O₇ groups"}, {"frequency_cm-1": 185, "symmetry": "Ag", "relative_intensity": null, "raman_active": true, "kinetic_energy": "O 68%, As 20%", "motion": "bends As₂O₇ groups"}, {"frequency_cm-1": 186, "symmetry": "Au", "relative_intensity": 6, "raman_active": false, "kinetic_energy": "O 64%, As 28%", "motion": "bends As₂O₇ groups"}, {"frequency_cm-1": 189, "symmetry": "Ag", "relative_intensity": null, "raman_active": true, "kinetic_energy": "O 73%, As 16%", "motion": "bends As₂O₇ groups"}, {"frequency_cm-1": 195, "symmetry": "Au", "relative_intensity": 4, "raman_active": false, "kinetic_energy": "O 75%, As 17%", "motion": "bends As₂O₇ groups"}, {"frequency_cm-1": 199, "symmetry": "Ag", "relative_intensity": null, "raman_active": true, "kinetic_energy": "O 75%", "motion": "bends As₂O₇ groups"}, {"frequency_cm-1": 230, "symmetry": "Ag", "relative_intensity": null, "raman_active": true, "kinetic_energy": "O 81%, As 17%", "motion": "bends As₂O₇ groups"}, {"frequency_cm-1": 236, "symmetry": "Au", "relative_intensity": 1, "raman_active": false, "kinetic_energy": "O 84%", "motion": "bends As₂O₇ groups"}, {"frequency_cm-1": 239, "symmetry": "Ag", "relative_intensity": null, "raman_active": true, "kinetic_energy": "O 80%, As 19%", "motion": "bends As₂O₇ groups"}, {"frequency_cm-1": 240, "symmetry": "Au", "relative_intensity": 1, "raman_active": false, "kinetic_energy": "O 84%, As 15%", "motion": "bends As₂O₇ groups"}, {"frequency_cm-1": 258, "symmetry": "Ag", "relative_intensity": null, "raman_active": true, "kinetic_energy": "O 84%, As 15%", "motion": "bends As₂O₇ groups"}, {"frequency_cm-1": 260, "symmetry": "Au", "relative_intensity": 2, "raman_active": false, "kinetic_energy": "O 89%", "motion": "bends As₂O₇ groups"}, {"frequency_cm-1": 260, "symmetry": "Ag", "relative_intensity": null, "raman_active": true, "kinetic_energy": "O 83%, As 16%", "motion": "bends As₂O₇ groups"}, {"frequency_cm-1": 264, "symmetry": "Au", "relative_intensity": 2, "raman_active": false, "kinetic_energy": "O 90%", "motion": "bends As₂O₇ groups"}, {"frequency_cm-1": 266, "symmetry": "Au", "relative_intensity": 2, "raman_active": false, "kinetic_energy": "O 85%", "motion": "bends As₂O₇ groups"}, {"frequency_cm-1": 268, "symmetry": "Ag", "relative_intensity": null, "raman_active": true, "kinetic_energy": "O 92%", "motion": "bends As₂O₇ groups"}, {"frequency_cm-1": 277, "symmetry": "Au", "relative_intensity": 1, "raman_active": false, "kinetic_energy": "O 87%", "motion": "bends As₂O₇ groups"}, {"frequency_cm-1": 285, "symmetry": "Ag", "relative_intensity": null, "raman_active": true, "kinetic_energy": "O 85%", "motion": "bends As₂O₇ groups"}, {"frequency_cm-1": 329, "symmetry": "Au", "relative_intensity": 5, "raman_active": false, "kinetic_energy": "O 83%, As 16%", "motion": "bends As₂O₇ groups"}, {"frequency_cm-1": 332, "symmetry": "Au", "relative_intensity": 14, "raman_active": false, "kinetic_energy": "O 85%", "motion": "bends As₂O₇ groups"}, {"frequency_cm-1": 333, "symmetry": "Ag", "relative_intensity": null, "raman_active": true, "kinetic_energy": "O 90%", "motion": "bends As₂O₇ groups"}, {"frequency_cm-1": 337, "symmetry": "Ag", "relative_intensity": null, "raman_active": true, "kinetic_energy": "O 88%", "motion": "bends As₂O₇ groups"}, {"frequency_cm-1": 340, "symmetry": "Ag", "relative_intensity": null, "raman_active": true, "kinetic_energy": "O 85%", "motion": "bends As₂O₇ groups"}, {"frequency_cm-1": 340, "symmetry": "Au", "relative_intensity": 22, "raman_active": false, "kinetic_energy": "O 83%, As 17%", "motion": "bends As₂O₇ groups"}, {"frequency_cm-1": 349, "symmetry": "Au", "relative_intensity": 45, "raman_active": false, "kinetic_energy": "O 81%, As 18%", "motion": "bends As₂O₇ groups"}, {"frequency_cm-1": 353, "symmetry": "Ag", "relative_intensity": null, "raman_active": true, "kinetic_energy": "O 89%", "motion": "bends As₂O₇ groups"}, {"frequency_cm-1": 358, "symmetry": "Au", "relative_intensity": 35, "raman_active": false, "kinetic_energy": "O 80%, As 20%", "motion": "bends As₂O₇ groups"}, {"frequency_cm-1": 361, "symmetry": "Ag", "relative_intensity": null, "raman_active": true, "kinetic_energy": "O 84%, As 15%", "motion": "bends As₂O₇ groups"}, {"frequency_cm-1": 365, "symmetry": "Au", "relative_intensity": 16, "raman_active": false, "kinetic_energy": "O 85%, As 15%", "motion": "bends As₂O₇ groups"}, {"frequency_cm-1": 367, "symmetry": "Ag", "relative_intensity": null, "raman_active": true, "kinetic_energy": "O 80%, As 20%", "motion": "bends As₂O₇ groups"}, {"frequency_cm-1": 368, "symmetry": "Ag", "relative_intensity": null, "raman_active": true, "kinetic_energy": "O 78%, As 22%", "motion": "bends As₂O₇ groups"}, {"frequency_cm-1": 372, "symmetry": "Au", "relative_intensity": 5, "raman_active": false, "kinetic_energy": "O 85%", "motion": "bends As₂O₇ groups"}, {"frequency_cm-1": 374, "symmetry": "Ag", "relative_intensity": null, "raman_active": true, "kinetic_energy": "O 80%, As 19%", "motion": "bends As₂O₇ groups"}, {"frequency_cm-1": 376, "symmetry": "Au", "relative_intensity": 5, "raman_active": false, "kinetic_energy": "O 80%, As 19%", "motion": "bends As₂O₇ groups"}, {"frequency_cm-1": 378, "symmetry": "Au", "relative_intensity": 24, "raman_active": false, "kinetic_energy": "O 83%, As 16%", "motion": "bends As₂O₇ groups"}, {"frequency_cm-1": 380, "symmetry": "Ag", "relative_intensity": null, "raman_active": true, "kinetic_energy": "O 88%", "motion": "bends As₂O₇ groups"}, {"frequency_cm-1": 382, "symmetry": "Au", "relative_intensity": 17, "raman_active": false, "kinetic_energy": "O 83%, As 17%", "motion": "bends As₂O₇ groups"}, {"frequency_cm-1": 388, "symmetry": "Au", "relative_intensity": 12, "raman_active": false, "kinetic_energy": "O 86%", "motion": "bends As₂O₇ groups"}, {"frequency_cm-1": 389, "symmetry": "Ag", "relative_intensity": null, "raman_active": true, "kinetic_energy": "O 85%", "motion": "bends As₂O₇ groups"}, {"frequency_cm-1": 404, "symmetry": "Ag", "relative_intensity": null, "raman_active": true, "kinetic_energy": "O 82%, As 18%", "motion": "bends As₂O₇ groups"}, {"frequency_cm-1": 405, "symmetry": "Ag", "relative_intensity": null, "raman_active": true, "kinetic_energy": "O 81%, As 18%", "motion": "bends As₂O₇ groups"}, {"frequency_cm-1": 419, "symmetry": "Au", "relative_intensity": 1, "raman_active": false, "kinetic_energy": "O 72%, As 28%", "motion": "bends As₂O₇ groups"}, {"frequency_cm-1": 420, "symmetry": "Au", "relative_intensity": 1, "raman_active": false, "kinetic_energy": "O 76%, As 23%", "motion": "bends As₂O₇ groups"}, {"frequency_cm-1": 423, "symmetry": "Ag", "relative_intensity": null, "raman_active": true, "kinetic_energy": "O 72%, As 27%", "motion": "bends As₂O₇ groups"}, {"frequency_cm-1": 428, "symmetry": "Au", "relative_intensity": 0, "raman_active": false, "kinetic_energy": "O 81%, As 18%", "motion": "bends As₂O₇ groups"}, {"frequency_cm-1": 437, "symmetry": "Ag", "relative_intensity": null, "raman_active": true, "kinetic_energy": "O 79%, As 20%", "motion": "bends As₂O₇ groups"}, {"frequency_cm-1": 535, "symmetry": "Au", "relative_intensity": 14, "raman_active": false, "kinetic_energy": "O 78%, As 22%", "motion": "stretches As–O symmetrically"}, {"frequency_cm-1": 538, "symmetry": "Au", "relative_intensity": 15, "raman_active": false, "kinetic_energy": "O 79%, As 21%", "motion": "stretches As–O symmetrically"}, {"frequency_cm-1": 542, "symmetry": "Ag", "relative_intensity": null, "raman_active": true, "kinetic_energy": "O 77%, As 23%", "motion": "stretches As–O symmetrically"}, {"frequency_cm-1": 543, "symmetry": "Ag", "relative_intensity": null, "raman_active": true, "kinetic_energy": "O 78%, As 22%", "motion": "stretches As–O symmetrically"}, {"frequency_cm-1": 705, "symmetry": "Ag", "relative_intensity": null, "raman_active": true, "kinetic_energy": "O 91%", "motion": "stretches As–O antisymmetrically"}, {"frequency_cm-1": 709, "symmetry": "Au", "relative_intensity": 100, "raman_active": false, "kinetic_energy": "O 91%", "motion": "stretches As–O antisymmetrically"}, {"frequency_cm-1": 716, "symmetry": "Ag", "relative_intensity": null, "raman_active": true, "kinetic_energy": "O 90%", "motion": "stretches As–O antisymmetrically"}, {"frequency_cm-1": 742, "symmetry": "Au", "relative_intensity": 39, "raman_active": false, "kinetic_energy": "O 88%", "motion": "stretches As–O antisymmetrically"}, {"frequency_cm-1": 818, "symmetry": "Au", "relative_intensity": 53, "raman_active": false, "kinetic_energy": "O 80%, As 20%", "motion": "stretches As–O antisymmetrically"}, {"frequency_cm-1": 819, "symmetry": "Ag", "relative_intensity": null, "raman_active": true, "kinetic_energy": "O 86%", "motion": "stretches As–O"}, {"frequency_cm-1": 822, "symmetry": "Au", "relative_intensity": 41, "raman_active": false, "kinetic_energy": "O 82%, As 18%", "motion": "stretches As–O antisymmetrically"}, {"frequency_cm-1": 826, "symmetry": "Ag", "relative_intensity": null, "raman_active": true, "kinetic_energy": "O 80%, As 20%", "motion": "stretches As–O antisymmetrically"}, {"frequency_cm-1": 827, "symmetry": "Au", "relative_intensity": 10, "raman_active": false, "kinetic_energy": "O 93%", "motion": "stretches As–O"}, {"frequency_cm-1": 828, "symmetry": "Au", "relative_intensity": 29, "raman_active": false, "kinetic_energy": "O 88%", "motion": "stretches As–O"}, {"frequency_cm-1": 828, "symmetry": "Ag", "relative_intensity": null, "raman_active": true, "kinetic_energy": "O 87%", "motion": "stretches As–O"}, {"frequency_cm-1": 835, "symmetry": "Ag", "relative_intensity": null, "raman_active": true, "kinetic_energy": "O 93%", "motion": "stretches As–O"}, {"frequency_cm-1": 837, "symmetry": "Au", "relative_intensity": 19, "raman_active": false, "kinetic_energy": "O 91%", "motion": "stretches As–O"}, {"frequency_cm-1": 839, "symmetry": "Au", "relative_intensity": 10, "raman_active": false, "kinetic_energy": "O 87%", "motion": "stretches As–O"}, {"frequency_cm-1": 840, "symmetry": "Ag", "relative_intensity": null, "raman_active": true, "kinetic_energy": "O 85%", "motion": "stretches As–O"}, {"frequency_cm-1": 845, "symmetry": "Ag", "relative_intensity": null, "raman_active": true, "kinetic_energy": "O 87%", "motion": "stretches As–O"}, {"frequency_cm-1": 851, "symmetry": "Au", "relative_intensity": 6, "raman_active": false, "kinetic_energy": "O 86%", "motion": "stretches As–O"}, {"frequency_cm-1": 854, "symmetry": "Au", "relative_intensity": 23, "raman_active": false, "kinetic_energy": "O 83%, As 17%", "motion": "stretches As–O"}, {"frequency_cm-1": 856, "symmetry": "Ag", "relative_intensity": null, "raman_active": true, "kinetic_energy": "O 87%", "motion": "stretches As–O"}, {"frequency_cm-1": 857, "symmetry": "Ag", "relative_intensity": null, "raman_active": true, "kinetic_energy": "O 86%", "motion": "stretches As–O"}, {"frequency_cm-1": 872, "symmetry": "Ag", "relative_intensity": null, "raman_active": true, "kinetic_energy": "O 82%, As 18%", "motion": "stretches As–O"}, {"frequency_cm-1": 874, "symmetry": "Au", "relative_intensity": 35, "raman_active": false, "kinetic_energy": "O 83%, As 17%", "motion": "stretches As–O"}, {"frequency_cm-1": 881, "symmetry": "Ag", "relative_intensity": null, "raman_active": true, "kinetic_energy": "O 81%, As 19%", "motion": "stretches As–O antisymmetrically"}, {"frequency_cm-1": 885, "symmetry": "Ag", "relative_intensity": null, "raman_active": true, "kinetic_energy": "O 79%, As 21%", "motion": "stretches As–O antisymmetrically"}, {"frequency_cm-1": 885, "symmetry": "Au", "relative_intensity": 56, "raman_active": false, "kinetic_energy": "O 80%, As 20%", "motion": "stretches As–O antisymmetrically"}, {"frequency_cm-1": 888, "symmetry": "Ag", "relative_intensity": null, "raman_active": true, "kinetic_energy": "O 78%, As 21%", "motion": "stretches As–O antisymmetrically"}, {"frequency_cm-1": 889, "symmetry": "Au", "relative_intensity": 16, "raman_active": false, "kinetic_energy": "O 81%, As 19%", "motion": "stretches As–O antisymmetrically"}, {"frequency_cm-1": 902, "symmetry": "Au", "relative_intensity": 18, "raman_active": false, "kinetic_energy": "O 79%, As 21%", "motion": "stretches As–O antisymmetrically"}]}, "ground_state": {"method": "r²SCAN", "program": "dft", "energy_above_hull_meV_per_atom": 0, "magnetic_order": "none"}, "notes_on_the_results": {"notes": ["The Born charges, as means over directions and each element's atoms, are 2.74 for Ba, 3.30 for As and −1.72 for O. A line's dipole needn't follow from the mean Born charges, since their principal values run from −3.24 to −1.04 for O."]}, "run_times": {"this_property": ["r²SCAN DFPT Γ-point phonons, permittivity and Born charges with their ground state (44 atoms, 18 k-points, further k-points of its own for the field's response): 9 s on one H100 GPU."]}}